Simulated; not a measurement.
{"subject": "A step of wet etching: the Si–N bond of Si(NH₂)F₂–NH₂, attacked in water by F⁻, with 3 further water molecules", "context": "The cluster is a free molecule that stands for one site of silicon nitride, with no lattice to hold it. The etchant is met in ammonium fluoride and buffered HF. Clusters and etchants are crossed systematically, so this needn't be a workable etch, and one step's rate isn't a film's etch rate.", "cluster_smiles": "N[Si:1](F)(F)[NH2:2]", "etchant_smiles": "[F-:3]", "numbered_atoms": "1 is the centre, 2 leaves it, and 3 or an atom like it attacks. Protons on N, O, S and halogens are free to move, so the names are of the starting forms.", "total_charge": -1, "method": {"search": "A learned potential (OrbMol-v2), with a correction for the solvent that we fitted to DFT, searched at random for the complexes, intermediates and saddles, with protons passing directly or by way of the other molecules. It kept only paths on which the named etchant breaks the named bond, though a water may bind the centre too, and which leave the cluster's other bonds whole. So an attack by another of the molecules, on another bond or on a capping group may be faster. Most of that search ran on a quicker network that we taught to copy the potential, which then refined the lowest. All structures are closed shells, so no path by way of radicals, or of the solid's own electrons and holes, was searched.", "structures_and_vibrations": "B3LYP-D4 in PySCF, in a C-PCM continuum of water with SMD's radii (but at least 2 Å for metals), then converged the lowest candidates, followed each saddle downhill to both its ends by relaxations in short steps, and gave the vibrations, by differences of its forces. Its basis is def2-SVP on H to F, and def2-TZVP on heavier atoms without the main groups' f functions, with diffuse functions on N, chalcogens and halogens. Every structure, vibration and energy here is from DFT or beyond. ", "energies": "Final energies are single points by PySCF, in the def2-TZVPD basis with density fitting, in SMD's continuum of water at 25 °C, with SMD18's radii for Br and I and at least 2 Å for each metal. Elements past Kr have def2's scalar-relativistic core potentials, and there is no other relativity, no spin–orbit coupling and no counterpoise correction. The second continuum is C-PCM, with 1.2 times the van der Waals radii (1.32 Å for H, and at least 2.4 Å for metals) and no surface tensions. The values in a vacuum are on the same structures. There most ions with two or more negative charges don't bind their last electrons, which only the basis holds in. CCSD(T) is a composite estimate of its basis limit in a vacuum, with ωB97M-V's solvation energy added: Hartree–Fock in quadruple zeta, MP2's correlation extrapolated from triple and quadruple zeta (both by PySCF), and Psi4's DLPNO-CCSD(T) less its local MP2 in triple zeta, with its normal cut-offs, but for a tight one on pairs and looser ones on triples. The bases are jun-cc-pV(n+d)Z for H, B to F and Al to Cl, cc-pwCVnZ for the d block, and aug-cc-pwCVnZ less its highest diffuse shell for the heavier p block, with core potentials from Cu on. The d block's outer cores and the heavier p block's d shells are correlated, and other cores are frozen. On 14 small reactions of ours, the local approximation was 0.014 eV (0.6% of their mean size) from canonical CCSD(T) on average, and at most 0.04 eV (3%), and bound every complex a little too weakly.", "charges_and_bond_orders": "Charges, Wiberg's bond orders (both in intrinsic atomic orbitals) and frontier levels are ωB97M-V's in SMD. Atoms are numbered by their lines in that point's own structure, and angles are in degrees.", "free_energies": "A free energy adds to each method's energy the zero-point and thermal terms of a rigid rotor and harmonic oscillator, with Grimme's free-rotor entropy for soft modes, at 1 mol/L. Each state is the lowest arrangement that was found for it, with no symmetry number or entropy of conformers, so values are for one bond. Changes of conformer and of hydrogen bonds, the moves of protons away from an intermediate's centre or within the reactants' and products' complexes, and a metal's uptake of water are all taken to be fast.", "barriers_and_rates": "The barrier is the largest rise in free energy along the path, from the separate reactants, their complex, or any intermediate that is reached before that rise's top. B3LYP-D4, with estimated thermal terms, judges which minima off the path are so reached. But where such a minimum seemed deep enough to raise the barrier, and its way in lay within about 30 kJ/mol of that top, ωB97M-V at 25 °C settles it for all methods. Every method's barrier is along the path that is lowest by ωB97M-V, which needn't be its own lowest. Rates are Eyring's, with no tunnelling or recrossing. The continuum is that of pure water at 25 °C at every temperature, which is a rough stand-in for a hot or concentrated bath, and its own entropy is counted in the energy. Bringing molecules together costs a gas's entropy here, so a barrier from the separate reactants probably grows too fast with temperature, by roughly 15 kJ/mol in 100 K, and these rates give no reliable activation energy."}, "known_errors": "These calculations missed their check against measurements, in every method. On 31 measured rates of molecules in water, ωB97M-V's barriers are 13 kJ/mol (17%) off on average, which is over a hundredfold in rate. It orders 49 of 53 clearly different pairs of molecules' rates rightly, but its differences are about as far off as the measured ones are large. Against 19 etch rates of Si, Ge and their compounds, each taken as one site's barrier, it's 27 kJ/mol (30%) off, and orders only 16 of 21 clear pairs rightly, so it doesn't predict selectivities. Its 22 activation energies are 30 kJ/mol (51%) too low on average. No molecule tested an oxidation, fluoride's attack on Si, or any bond of Si or Ge but Si–O, and nothing tested HfO₂, ZrO₂, a low-k film or any III–V compound but AlN. For Si–N bonds, ωB97M-V's barriers are 38 kJ/mol (40%) too low on average against six etch rates of silicon nitride, and they wrongly make it faster than silica in dilute HF. In our own tests, three new searches in place of the one, with an earlier and less thorough way of following them up, moved 102 barriers by 4 kJ/mol (6%) on average, 13 of them by over 10, and by at most 26. Converging and vibrating the structures again in a triple-zeta basis on every atom moved 21 smaller cases' barriers by 1.2 kJ/mol (1.4%) on average, and by at most 4. The forces leave out the grid's response. Adding it, on a finer grid, moved 34 structures' free energies by 0.3 kJ/mol on average (0.4% of a typical barrier), and by at most 3.", "separate_reactants": {"about": "The zero of every level is the cluster alone at 1 mol/L, and the etchant together with its waters at 1 mol/L, each in the continuum.", "cluster": {"centre": "Si2", "centre's_charge": 1.96, "centre's_neighbours": [{"atoms": "Si2–N3", "group": "NH₂, which leaves", "length_ang": 1.676, "bond_order": 0.88, "charge": -1.07, "hydrogen_bonds_accepted": 0}, {"atoms": "Si2–N1", "group": "NH₂", "length_ang": 1.676, "bond_order": 0.88, "charge": -1.07, "hydrogen_bonds_accepted": 0, "angle_from_the_leaving_atom": 113}, {"atoms": "Si2–F4", "group": "F", "length_ang": 1.619, "bond_order": 0.61, "charge": -0.59, "hydrogen_bonds_accepted": 0, "angle_from_the_leaving_atom": 105}, {"atoms": "Si2–F5", "group": "F", "length_ang": 1.619, "bond_order": 0.61, "charge": -0.59, "hydrogen_bonds_accepted": 0, "angle_from_the_leaving_atom": 116}], "highest_filled_eV": -10.347, "lowest_empty_eV": 0.839}, "etchant_with_its_waters": {"molecules": "F⁻ + 3 H₂O", "highest_filled_eV": -11.043, "imaginary_modes_counted_as_real_per_cm": ["44i"]}}, "mechanism": "associative: the centre takes a new group, and the bond breaks afterwards", "lowest_path_found": [{"point": "the reactants' complex", "molecules": "SiH₄N₂F₂ + F⁻ + 3 H₂O", "free_energy_at_25_C_kJ_per_mol": {"ωB97M-V": 42.4, "PBE0-D3(BJ)": 37.4, "r²SCAN-D4": 36.1, "LC-ωPBE-D3(BJ)": 45.8, "CCSD(T)": 45.1, "ωB97M-V in C-PCM": 42.8}, "energy_without_thermal_terms_by_ωB97M-V_kJ_per_mol": -28.7, "centre": "Si2", "centre's_charge": 1.96, "centre's_neighbours": [{"atoms": "Si2–N5", "group": "NH₂, which leaves", "length_ang": 1.69, "bond_order": 0.84, "charge": -1.05, "hydrogen_bonds_accepted": 1}, {"atoms": "Si2–N1", "group": "NH₂", "length_ang": 1.68, "bond_order": 0.87, "charge": -1.06, "hydrogen_bonds_accepted": 1, "angle_from_the_leaving_atom": 111}, {"atoms": "Si2–F3", "group": "F", "length_ang": 1.616, "bond_order": 0.62, "charge": -0.59, "hydrogen_bonds_accepted": 0, "angle_from_the_leaving_atom": 105}, {"atoms": "Si2–F4", "group": "F", "length_ang": 1.615, "bond_order": 0.62, "charge": -0.59, "hydrogen_bonds_accepted": 0, "angle_from_the_leaving_atom": 116}]}, {"point": "saddle 1", "what": "Between the two ends of its descents, Si2–O8 forms.", "unstable_mode_per_cm": "115i", "that_mode_mostly_changes": ["Si2–O8"], "free_energy_at_25_C_kJ_per_mol": {"ωB97M-V": 43.7, "PBE0-D3(BJ)": 45.8, "r²SCAN-D4": 40.2, "LC-ωPBE-D3(BJ)": 50.1, "CCSD(T)": 46.8, "ωB97M-V in C-PCM": 43.3}, "energy_without_thermal_terms_by_ωB97M-V_kJ_per_mol": -18.9, "centre": "Si2", "centre's_charge": 1.95, "centre's_neighbours": [{"atoms": "Si2–N5", "group": "NH₂, which leaves", "length_ang": 1.68, "bond_order": 0.87, "charge": -1.08, "hydrogen_bonds_accepted": 0}, {"atoms": "Si2–N1", "group": "NH₂", "length_ang": 1.705, "bond_order": 0.8, "charge": -1.05, "hydrogen_bonds_accepted": 1, "angle_from_the_leaving_atom": 120}, {"atoms": "Si2–F3", "group": "F", "length_ang": 1.622, "bond_order": 0.61, "charge": -0.6, "hydrogen_bonds_accepted": 0, "angle_from_the_leaving_atom": 105}, {"atoms": "Si2–F4", "group": "F", "length_ang": 1.62, "bond_order": 0.61, "charge": -0.59, "hydrogen_bonds_accepted": 0, "angle_from_the_leaving_atom": 112}, {"atoms": "Si2–O8", "group": "OH₂", "length_ang": 2.889, "bond_order": 0.06, "charge": -0.82, "hydrogen_bonds_accepted": 0, "angle_from_the_leaving_atom": 78}], "other_imaginary_modes_counted_as_real_per_cm": ["38i"]}, {"point": "intermediate 1", "what": "an adduct", "molecules": "SiH₆N₂OF₂ + F⁻ + 2 H₂O", "free_energy_at_25_C_kJ_per_mol": {"ωB97M-V": 37.2, "PBE0-D3(BJ)": 36.1, "r²SCAN-D4": 30.0, "LC-ωPBE-D3(BJ)": 38.8, "CCSD(T)": 41.7, "ωB97M-V in C-PCM": 31.7}, "energy_without_thermal_terms_by_ωB97M-V_kJ_per_mol": -34.6, "centre": "Si2", "centre's_charge": 1.88, "centre's_neighbours": [{"atoms": "Si2–N5", "group": "NH₂, which leaves", "length_ang": 1.734, "bond_order": 0.75, "charge": -1.03, "hydrogen_bonds_accepted": 1}, {"atoms": "Si2–N1", "group": "NH₂", "length_ang": 1.712, "bond_order": 0.82, "charge": -1.06, "hydrogen_bonds_accepted": 0, "angle_from_the_leaving_atom": 126}, {"atoms": "Si2–F3", "group": "F", "length_ang": 1.703, "bond_order": 0.5, "charge": -0.66, "hydrogen_bonds_accepted": 0, "angle_from_the_leaving_atom": 92}, {"atoms": "Si2–F4", "group": "F", "length_ang": 1.655, "bond_order": 0.57, "charge": -0.61, "hydrogen_bonds_accepted": 0, "angle_from_the_leaving_atom": 118}, {"atoms": "Si2–O8", "group": "OH₂", "length_ang": 1.897, "bond_order": 0.4, "charge": -0.76, "hydrogen_bonds_accepted": 0, "angle_from_the_leaving_atom": 88}]}, {"point": "saddle 2", "what": "Between the two ends of its descents, H14 moves from O9 to F6 and H17 moves from O8 to O9.", "unstable_mode_per_cm": "716i", "that_mode_mostly_changes": ["O8–H17", "O9–H17"], "free_energy_at_25_C_kJ_per_mol": {"ωB97M-V": 53.1, "PBE0-D3(BJ)": 46.3, "r²SCAN-D4": 38.0, "LC-ωPBE-D3(BJ)": 50.6, "CCSD(T)": 61.5, "ωB97M-V in C-PCM": 48.4}, "energy_without_thermal_terms_by_ωB97M-V_kJ_per_mol": -12.7, "centre": "Si2", "centre's_charge": 1.88, "centre's_neighbours": [{"atoms": "Si2–N5", "group": "NH₂, which leaves", "length_ang": 1.742, "bond_order": 0.74, "charge": -1.03, "hydrogen_bonds_accepted": 1}, {"atoms": "Si2–N1", "group": "NH₂", "length_ang": 1.714, "bond_order": 0.81, "charge": -1.05, "hydrogen_bonds_accepted": 0, "angle_from_the_leaving_atom": 126}, {"atoms": "Si2–F3", "group": "F", "length_ang": 1.661, "bond_order": 0.56, "charge": -0.62, "hydrogen_bonds_accepted": 0, "angle_from_the_leaving_atom": 116}, {"atoms": "Si2–F4", "group": "F", "length_ang": 1.716, "bond_order": 0.49, "charge": -0.66, "hydrogen_bonds_accepted": 0, "angle_from_the_leaving_atom": 91}, {"atoms": "Si2–O8", "group": "OH", "length_ang": 1.847, "bond_order": 0.45, "charge": -0.81, "hydrogen_bonds_accepted": 1, "angle_from_the_leaving_atom": 91}], "other_changing_bonds": [{"atoms": "F6–H14", "length_ang": 1.27, "bond_order": 0.3}, {"atoms": "O8–H17", "length_ang": 1.228, "bond_order": 0.4}, {"atoms": "O9–H14", "length_ang": 1.104, "bond_order": 0.54}, {"atoms": "O9–H17", "length_ang": 1.187, "bond_order": 0.44}]}, {"point": "intermediate 2", "what": "an adduct", "molecules": "SiH₅N₂OF₂⁻ + HF + 2 H₂O", "free_energy_at_25_C_kJ_per_mol": {"ωB97M-V": 29.5, "PBE0-D3(BJ)": 22.1, "r²SCAN-D4": 18.8, "LC-ωPBE-D3(BJ)": 29.3, "CCSD(T)": 33.2, "ωB97M-V in C-PCM": 20.3}, "energy_without_thermal_terms_by_ωB97M-V_kJ_per_mol": -46.4, "centre": "Si2", "centre's_charge": 1.88, "centre's_neighbours": [{"atoms": "Si2–N5", "group": "NH₂, which leaves", "length_ang": 1.759, "bond_order": 0.72, "charge": -1.01, "hydrogen_bonds_accepted": 1}, {"atoms": "Si2–N1", "group": "NH₂", "length_ang": 1.761, "bond_order": 0.71, "charge": -1.0, "hydrogen_bonds_accepted": 1, "angle_from_the_leaving_atom": 121}, {"atoms": "Si2–F3", "group": "F", "length_ang": 1.747, "bond_order": 0.45, "charge": -0.68, "hydrogen_bonds_accepted": 0, "angle_from_the_leaving_atom": 90}, {"atoms": "Si2–F4", "group": "F", "length_ang": 1.727, "bond_order": 0.46, "charge": -0.68, "hydrogen_bonds_accepted": 0, "angle_from_the_leaving_atom": 90}, {"atoms": "Si2–O8", "group": "OH", "length_ang": 1.691, "bond_order": 0.69, "charge": -0.93, "hydrogen_bonds_accepted": 0, "angle_from_the_leaving_atom": 119}]}, {"point": "saddle 3", "what": "Between the two ends of its descents, H13 moves from F6 to O9 and H18 moves from O9 to N5.", "unstable_mode_per_cm": "601i", "that_mode_mostly_changes": ["N5–H18", "F6–H13", "O9–H18", "O9–H13"], "free_energy_at_25_C_kJ_per_mol": {"ωB97M-V": 26.1, "PBE0-D3(BJ)": 19.3, "r²SCAN-D4": 10.0, "LC-ωPBE-D3(BJ)": 24.2, "CCSD(T)": 32.7, "ωB97M-V in C-PCM": 22.6}, "energy_without_thermal_terms_by_ωB97M-V_kJ_per_mol": -37.1, "note": "By ωB97M-V, with the thermal terms, it lies under a neighbouring minimum, and so is no barrier from that side.", "centre": "Si2", "centre's_charge": 1.88, "centre's_neighbours": [{"atoms": "Si2–N5", "group": "NH₂, which leaves", "length_ang": 1.791, "bond_order": 0.63, "charge": -0.95, "hydrogen_bonds_accepted": 1}, {"atoms": "Si2–N1", "group": "NH₂", "length_ang": 1.715, "bond_order": 0.82, "charge": -1.05, "hydrogen_bonds_accepted": 0, "angle_from_the_leaving_atom": 123}, {"atoms": "Si2–F3", "group": "F", "length_ang": 1.735, "bond_order": 0.47, "charge": -0.67, "hydrogen_bonds_accepted": 0, "angle_from_the_leaving_atom": 89}, {"atoms": "Si2–F4", "group": "F", "length_ang": 1.746, "bond_order": 0.44, "charge": -0.64, "hydrogen_bonds_accepted": 1, "angle_from_the_leaving_atom": 89}, {"atoms": "Si2–O8", "group": "OH", "length_ang": 1.688, "bond_order": 0.68, "charge": -0.93, "hydrogen_bonds_accepted": 0, "angle_from_the_leaving_atom": 113}], "other_changing_bonds": [{"atoms": "N5–H18", "length_ang": 1.429, "bond_order": 0.32}, {"atoms": "F6–H13", "length_ang": 1.147, "bond_order": 0.4}, {"atoms": "O9–H13", "length_ang": 1.201, "bond_order": 0.43}, {"atoms": "O9–H18", "length_ang": 1.119, "bond_order": 0.53}]}, {"point": "intermediate 3", "what": "an adduct", "molecules": "SiH₆N₂OF₂ + F⁻ + 2 H₂O", "energy_without_thermal_terms_by_ωB97M-V_kJ_per_mol": -99.5, "note": "It's the same molecule as intermediate 7, but for its conformer and any protons away from the centre, with a like group named as the one that leaves. So no saddle need be crossed between them.", "centre": "Si2", "centre's_charge": 1.91, "centre's_neighbours": [{"atoms": "Si2–N5", "group": "NH₃, which leaves", "length_ang": 1.984, "bond_order": 0.42, "charge": -0.79, "hydrogen_bonds_accepted": 0}, {"atoms": "Si2–N1", "group": "NH₂", "length_ang": 1.727, "bond_order": 0.78, "charge": -1.03, "hydrogen_bonds_accepted": 1, "angle_from_the_leaving_atom": 89}, {"atoms": "Si2–F3", "group": "F", "length_ang": 1.696, "bond_order": 0.51, "charge": -0.65, "hydrogen_bonds_accepted": 0, "angle_from_the_leaving_atom": 176}, {"atoms": "Si2–F4", "group": "F", "length_ang": 1.653, "bond_order": 0.57, "charge": -0.61, "hydrogen_bonds_accepted": 0, "angle_from_the_leaving_atom": 86}, {"atoms": "Si2–O8", "group": "OH", "length_ang": 1.654, "bond_order": 0.74, "charge": -0.94, "hydrogen_bonds_accepted": 0, "angle_from_the_leaving_atom": 91}]}, {"point": "saddle 4", "what": "Between the two ends of its descents, Si2–F6 forms.", "unstable_mode_per_cm": "148i", "that_mode_mostly_changes": ["Si2–F6"], "free_energy_at_25_C_kJ_per_mol": {"ωB97M-V": 26.6, "PBE0-D3(BJ)": 36.9, "r²SCAN-D4": 22.4, "LC-ωPBE-D3(BJ)": 33.2, "CCSD(T)": 33.8, "ωB97M-V in C-PCM": 31.5}, "energy_without_thermal_terms_by_ωB97M-V_kJ_per_mol": -49.1, "centre": "Si2", "centre's_charge": 1.89, "centre's_neighbours": [{"atoms": "Si2–N5", "group": "NH₃, which leaves", "length_ang": 1.928, "bond_order": 0.46, "charge": -0.76, "hydrogen_bonds_accepted": 0}, {"atoms": "Si2–N1", "group": "NH₂", "length_ang": 1.748, "bond_order": 0.73, "charge": -1.08, "hydrogen_bonds_accepted": 0, "angle_from_the_leaving_atom": 98}, {"atoms": "Si2–F3", "group": "F", "length_ang": 1.685, "bond_order": 0.51, "charge": -0.65, "hydrogen_bonds_accepted": 0, "angle_from_the_leaving_atom": 86}, {"atoms": "Si2–F4", "group": "F", "length_ang": 1.701, "bond_order": 0.5, "charge": -0.64, "hydrogen_bonds_accepted": 0, "angle_from_the_leaving_atom": 86}, {"atoms": "Si2–F6", "group": "F", "length_ang": 2.398, "bond_order": 0.16, "charge": -0.68, "hydrogen_bonds_accepted": 2, "angle_from_the_leaving_atom": 72}, {"atoms": "Si2–O8", "group": "OH", "length_ang": 1.704, "bond_order": 0.67, "charge": -0.93, "hydrogen_bonds_accepted": 0, "angle_from_the_leaving_atom": 153}]}, {"point": "intermediate 4", "what": "an adduct", "molecules": "SiH₆N₂OF₃⁻ + 2 H₂O", "free_energy_at_25_C_kJ_per_mol": {"ωB97M-V": -13.5, "PBE0-D3(BJ)": -8.0, "r²SCAN-D4": -20.9, "LC-ωPBE-D3(BJ)": -8.4, "CCSD(T)": -8.9, "ωB97M-V in C-PCM": -15.3}, "energy_without_thermal_terms_by_ωB97M-V_kJ_per_mol": -103.1, "note": "It's the same molecule as intermediate 8, but for its conformer and any protons away from the centre, with a like group named as the one that leaves. So no saddle need be crossed between them.", "centre": "Si2", "centre's_charge": 1.9, "centre's_neighbours": [{"atoms": "Si2–N5", "group": "NH₃, which leaves", "length_ang": 2.001, "bond_order": 0.39, "charge": -0.76, "hydrogen_bonds_accepted": 0}, {"atoms": "Si2–N1", "group": "NH₂", "length_ang": 1.823, "bond_order": 0.61, "charge": -1.0, "hydrogen_bonds_accepted": 1, "angle_from_the_leaving_atom": 90}, {"atoms": "Si2–F3", "group": "F", "length_ang": 1.725, "bond_order": 0.48, "charge": -0.67, "hydrogen_bonds_accepted": 0, "angle_from_the_leaving_atom": 85}, {"atoms": "Si2–F4", "group": "F", "length_ang": 1.718, "bond_order": 0.5, "charge": -0.66, "hydrogen_bonds_accepted": 0, "angle_from_the_leaving_atom": 173}, {"atoms": "Si2–F6", "group": "F", "length_ang": 1.733, "bond_order": 0.49, "charge": -0.66, "hydrogen_bonds_accepted": 0, "angle_from_the_leaving_atom": 85}, {"atoms": "Si2–O8", "group": "OH", "length_ang": 1.76, "bond_order": 0.56, "charge": -0.92, "hydrogen_bonds_accepted": 1, "angle_from_the_leaving_atom": 90}]}, {"point": "saddle 5", "what": "Between the two ends of its descents, H14 moves from O9 to N1.", "unstable_mode_per_cm": "950i", "that_mode_mostly_changes": ["N1–H14", "O9–H14"], "free_energy_at_25_C_kJ_per_mol": {"ωB97M-V": -10.2, "PBE0-D3(BJ)": -8.5, "r²SCAN-D4": -25.4, "LC-ωPBE-D3(BJ)": -7.0, "CCSD(T)": -3.8, "ωB97M-V in C-PCM": -9.6}, "energy_without_thermal_terms_by_ωB97M-V_kJ_per_mol": -86.9, "centre": "Si2", "centre's_charge": 1.9, "centre's_neighbours": [{"atoms": "Si2–N5", "group": "NH₃, which leaves", "length_ang": 1.983, "bond_order": 0.42, "charge": -0.75, "hydrogen_bonds_accepted": 0}, {"atoms": "Si2–N1", "group": "NH₂", "length_ang": 1.852, "bond_order": 0.57, "charge": -0.9, "hydrogen_bonds_accepted": 1, "angle_from_the_leaving_atom": 177}, {"atoms": "Si2–F3", "group": "F", "length_ang": 1.72, "bond_order": 0.48, "charge": -0.67, "hydrogen_bonds_accepted": 0, "angle_from_the_leaving_atom": 86}, {"atoms": "Si2–F4", "group": "F", "length_ang": 1.723, "bond_order": 0.48, "charge": -0.67, "hydrogen_bonds_accepted": 0, "angle_from_the_leaving_atom": 87}, {"atoms": "Si2–F6", "group": "F", "length_ang": 1.733, "bond_order": 0.48, "charge": -0.67, "hydrogen_bonds_accepted": 0, "angle_from_the_leaving_atom": 86}, {"atoms": "Si2–O8", "group": "OH", "length_ang": 1.733, "bond_order": 0.6, "charge": -0.99, "hydrogen_bonds_accepted": 0, "angle_from_the_leaving_atom": 89}], "other_changing_bonds": [{"atoms": "N1–H14", "length_ang": 1.329, "bond_order": 0.41}, {"atoms": "O9–H14", "length_ang": 1.193, "bond_order": 0.46}]}, {"point": "intermediate 5", "what": "an adduct", "molecules": "SiH₇N₂OF₃ + OH⁻ + H₂O", "free_energy_at_25_C_kJ_per_mol": {"ωB97M-V": -15.3, "PBE0-D3(BJ)": -12.3, "r²SCAN-D4": -25.5, "LC-ωPBE-D3(BJ)": -12.3, "CCSD(T)": -12.4, "ωB97M-V in C-PCM": -14.2}, "energy_without_thermal_terms_by_ωB97M-V_kJ_per_mol": -109.0, "centre": "Si2", "centre's_charge": 1.92, "centre's_neighbours": [{"atoms": "Si2–N5", "group": "NH₃, which leaves", "length_ang": 1.926, "bond_order": 0.46, "charge": -0.79, "hydrogen_bonds_accepted": 0}, {"atoms": "Si2–N1", "group": "NH₃", "length_ang": 1.951, "bond_order": 0.44, "charge": -0.79, "hydrogen_bonds_accepted": 0, "angle_from_the_leaving_atom": 91}, {"atoms": "Si2–F3", "group": "F", "length_ang": 1.712, "bond_order": 0.49, "charge": -0.66, "hydrogen_bonds_accepted": 0, "angle_from_the_leaving_atom": 88}, {"atoms": "Si2–F4", "group": "F", "length_ang": 1.7, "bond_order": 0.52, "charge": -0.65, "hydrogen_bonds_accepted": 0, "angle_from_the_leaving_atom": 179}, {"atoms": "Si2–F6", "group": "F", "length_ang": 1.701, "bond_order": 0.51, "charge": -0.65, "hydrogen_bonds_accepted": 0, "angle_from_the_leaving_atom": 89}, {"atoms": "Si2–O8", "group": "OH", "length_ang": 1.742, "bond_order": 0.58, "charge": -0.93, "hydrogen_bonds_accepted": 1, "angle_from_the_leaving_atom": 87}]}, {"point": "saddle 6", "what": "Between the two ends of its descents, H18 moves from O8 to O9.", "unstable_mode_per_cm": "855i", "that_mode_mostly_changes": ["O8–H18", "O9–H18"], "free_energy_at_25_C_kJ_per_mol": {"ωB97M-V": -1.3, "PBE0-D3(BJ)": -1.1, "r²SCAN-D4": -18.0, "LC-ωPBE-D3(BJ)": -0.8, "CCSD(T)": 5.9, "ωB97M-V in C-PCM": 3.7}, "energy_without_thermal_terms_by_ωB97M-V_kJ_per_mol": -79.2, "centre": "Si2", "centre's_charge": 1.91, "centre's_neighbours": [{"atoms": "Si2–N5", "group": "NH₃, which leaves", "length_ang": 1.992, "bond_order": 0.41, "charge": -0.77, "hydrogen_bonds_accepted": 0}, {"atoms": "Si2–N1", "group": "NH₃", "length_ang": 1.982, "bond_order": 0.42, "charge": -0.77, "hydrogen_bonds_accepted": 0, "angle_from_the_leaving_atom": 91}, {"atoms": "Si2–F3", "group": "F", "length_ang": 1.707, "bond_order": 0.51, "charge": -0.65, "hydrogen_bonds_accepted": 0, "angle_from_the_leaving_atom": 173}, {"atoms": "Si2–F4", "group": "F", "length_ang": 1.731, "bond_order": 0.48, "charge": -0.67, "hydrogen_bonds_accepted": 0, "angle_from_the_leaving_atom": 84}, {"atoms": "Si2–F6", "group": "F", "length_ang": 1.704, "bond_order": 0.51, "charge": -0.65, "hydrogen_bonds_accepted": 0, "angle_from_the_leaving_atom": 87}, {"atoms": "Si2–O8", "group": "O", "length_ang": 1.675, "bond_order": 0.71, "charge": -1.04, "hydrogen_bonds_accepted": 2, "angle_from_the_leaving_atom": 90}], "other_changing_bonds": [{"atoms": "O8–H18", "length_ang": 1.223, "bond_order": 0.42}, {"atoms": "O9–H18", "length_ang": 1.201, "bond_order": 0.44}]}, {"point": "intermediate 6", "what": "an adduct", "molecules": "SiH₆N₂OF₃⁻ + 2 H₂O", "free_energy_at_25_C_kJ_per_mol": {"ωB97M-V": -3.5, "PBE0-D3(BJ)": -0.6, "r²SCAN-D4": -17.1, "LC-ωPBE-D3(BJ)": -2.1, "CCSD(T)": 3.5, "ωB97M-V in C-PCM": 1.0}, "energy_without_thermal_terms_by_ωB97M-V_kJ_per_mol": -84.7, "centre": "Si2", "centre's_charge": 1.89, "centre's_neighbours": [{"atoms": "Si2–N5", "group": "NH₃, which leaves", "length_ang": 1.955, "bond_order": 0.43, "charge": -0.75, "hydrogen_bonds_accepted": 0}, {"atoms": "Si2–N1", "group": "NH₃", "length_ang": 1.955, "bond_order": 0.43, "charge": -0.75, "hydrogen_bonds_accepted": 0, "angle_from_the_leaving_atom": 173}, {"atoms": "Si2–F3", "group": "F", "length_ang": 1.734, "bond_order": 0.47, "charge": -0.67, "hydrogen_bonds_accepted": 0, "angle_from_the_leaving_atom": 89}, {"atoms": "Si2–F4", "group": "F", "length_ang": 1.744, "bond_order": 0.47, "charge": -0.67, "hydrogen_bonds_accepted": 0, "angle_from_the_leaving_atom": 86}, {"atoms": "Si2–F6", "group": "F", "length_ang": 1.733, "bond_order": 0.47, "charge": -0.67, "hydrogen_bonds_accepted": 0, "angle_from_the_leaving_atom": 91}, {"atoms": "Si2–O8", "group": "O", "length_ang": 1.659, "bond_order": 0.76, "charge": -1.1, "hydrogen_bonds_accepted": 2, "angle_from_the_leaving_atom": 94}]}, {"point": "saddle 7", "what": "Between the two ends of its descents, Si2–N5 breaks.", "unstable_mode_per_cm": "120i", "that_mode_mostly_changes": ["Si2–N5"], "free_energy_at_25_C_kJ_per_mol": {"ωB97M-V": 2.4, "PBE0-D3(BJ)": 10.0, "r²SCAN-D4": -6.3, "LC-ωPBE-D3(BJ)": 10.8, "CCSD(T)": 7.7, "ωB97M-V in C-PCM": 7.0}, "energy_without_thermal_terms_by_ωB97M-V_kJ_per_mol": -67.2, "centre": "Si2", "centre's_charge": 1.93, "centre's_neighbours": [{"atoms": "Si2–N5", "group": "NH₃, which leaves", "length_ang": 2.718, "bond_order": 0.13, "charge": -0.83, "hydrogen_bonds_accepted": 0}, {"atoms": "Si2–N1", "group": "NH₃", "length_ang": 1.951, "bond_order": 0.43, "charge": -0.77, "hydrogen_bonds_accepted": 0, "angle_from_the_leaving_atom": 79}, {"atoms": "Si2–F3", "group": "F", "length_ang": 1.688, "bond_order": 0.52, "charge": -0.64, "hydrogen_bonds_accepted": 0, "angle_from_the_leaving_atom": 75}, {"atoms": "Si2–F4", "group": "F", "length_ang": 1.685, "bond_order": 0.54, "charge": -0.63, "hydrogen_bonds_accepted": 0, "angle_from_the_leaving_atom": 77}, {"atoms": "Si2–F6", "group": "F", "length_ang": 1.688, "bond_order": 0.52, "charge": -0.64, "hydrogen_bonds_accepted": 0, "angle_from_the_leaving_atom": 76}, {"atoms": "Si2–O8", "group": "O", "length_ang": 1.607, "bond_order": 0.88, "charge": -1.12, "hydrogen_bonds_accepted": 2, "angle_from_the_leaving_atom": 177}]}, {"point": "the products' complex", "molecules": "SiH₅NO₂F₃⁻ + NH₃ + H₂O", "free_energy_at_25_C_kJ_per_mol": {"ωB97M-V": -65.3, "PBE0-D3(BJ)": -54.7, "r²SCAN-D4": -69.9, "LC-ωPBE-D3(BJ)": -56.9, "CCSD(T)": -61.9, "ωB97M-V in C-PCM": -65.9}, "energy_without_thermal_terms_by_ωB97M-V_kJ_per_mol": -148.6, "centre": "Si2", "centre's_charge": 1.93, "centre's_neighbours": [{"atoms": "Si2–N5", "group": "NH₃, which leaves", "length_ang": 4.269, "bond_order": 0, "charge": -0.85, "hydrogen_bonds_accepted": 1}, {"atoms": "Si2–N1", "group": "NH₃", "length_ang": 1.994, "bond_order": 0.39, "charge": -0.76, "hydrogen_bonds_accepted": 0}, {"atoms": "Si2–F3", "group": "F", "length_ang": 1.727, "bond_order": 0.49, "charge": -0.66, "hydrogen_bonds_accepted": 0}, {"atoms": "Si2–F4", "group": "F", "length_ang": 1.72, "bond_order": 0.48, "charge": -0.65, "hydrogen_bonds_accepted": 1}, {"atoms": "Si2–F6", "group": "F", "length_ang": 1.709, "bond_order": 0.51, "charge": -0.66, "hydrogen_bonds_accepted": 0}, {"atoms": "Si2–O8", "group": "OH", "length_ang": 1.746, "bond_order": 0.59, "charge": -0.98, "hydrogen_bonds_accepted": 0}, {"atoms": "Si2–O9", "group": "OH", "length_ang": 1.751, "bond_order": 0.56, "charge": -0.92, "hydrogen_bonds_accepted": 1}]}], "barrier": {"at_25_C_kJ_per_mol": {"ωB97M-V": 53.1, "PBE0-D3(BJ)": 53.8, "r²SCAN-D4": 47.6, "LC-ωPBE-D3(BJ)": 50.6, "CCSD(T)": 61.5, "ωB97M-V in C-PCM": 52.0}, "range_over_the_methods_kJ_per_mol": 13.9, "that_range_as_percent_of_ωB97M-V's_barrier": 26, "by_ωB97M-V_it_runs": "from the separate reactants to saddle 2", "its_parts_by_ωB97M-V_kJ_per_mol": {"energy_in_a_vacuum": -34.8, "the_continuum": 22.0, "zero_point_energy": 3.9, "thermal_enthalpy": -8.1, "minus_T_times_entropy": 70.0}, "the_same_rise_by_the_structures'_B3LYP-D4_kJ_per_mol": 54.6}, "rates": [{"celsius": 25, "barrier_by_ωB97M-V_kJ_per_mol": 53.1, "log10_of_the_rate_per_second_with_1_mol_per_L_of_etchant": {"ωB97M-V": 3.5, "PBE0-D3(BJ)": 3.4, "r²SCAN-D4": 4.4, "LC-ωPBE-D3(BJ)": 3.9, "CCSD(T)": 2.0, "ωB97M-V in C-PCM": 3.7}, "log10_of_the_dilute_rate_constant_from_the_separate_reactants_by_ωB97M-V_L_per_mol_s": 3.5}, {"celsius": 80, "barrier_by_ωB97M-V_kJ_per_mol": 65.7, "log10_of_the_rate_per_second_with_1_mol_per_L_of_etchant": {"ωB97M-V": 3.1, "PBE0-D3(BJ)": 4.2, "r²SCAN-D4": 5.4, "LC-ωPBE-D3(BJ)": 3.5, "CCSD(T)": 1.9, "ωB97M-V in C-PCM": 3.8}}], "another_path": {"mechanism": "associative: the centre takes a new group, and the bond breaks afterwards", "points": ["the reactants' complex", "saddle 1", "intermediate 1", "saddle 2", "intermediate 2", {"point": "saddle 8", "what": "Between the two ends of its descents, H14 moves from O7 to N1 and H15 moves from F6 to O7.", "unstable_mode_per_cm": "571i", "that_mode_mostly_changes": ["N1–H14", "F6–H15", "O7–H15", "O7–H14"], "free_energy_at_25_C_kJ_per_mol": {"ωB97M-V": 25.6, "PBE0-D3(BJ)": 18.3, "r²SCAN-D4": 9.8, "LC-ωPBE-D3(BJ)": 23.1, "CCSD(T)": 33.1, "ωB97M-V in C-PCM": 23.0}, "energy_without_thermal_terms_by_ωB97M-V_kJ_per_mol": -38.1, "note": "By ωB97M-V, with the thermal terms, it lies under a neighbouring minimum, and so is no barrier from that side.", "centre": "Si2", "centre's_charge": 1.88, "centre's_neighbours": [{"atoms": "Si2–N5", "group": "NH₂, which leaves", "length_ang": 1.716, "bond_order": 0.81, "charge": -1.05, "hydrogen_bonds_accepted": 0}, {"atoms": "Si2–N1", "group": "NH₂", "length_ang": 1.789, "bond_order": 0.63, "charge": -0.95, "hydrogen_bonds_accepted": 1, "angle_from_the_leaving_atom": 120}, {"atoms": "Si2–F3", "group": "F", "length_ang": 1.768, "bond_order": 0.43, "charge": -0.65, "hydrogen_bonds_accepted": 1, "angle_from_the_leaving_atom": 90}, {"atoms": "Si2–F4", "group": "F", "length_ang": 1.717, "bond_order": 0.47, "charge": -0.67, "hydrogen_bonds_accepted": 0, "angle_from_the_leaving_atom": 91}, {"atoms": "Si2–O8", "group": "OH", "length_ang": 1.686, "bond_order": 0.69, "charge": -0.93, "hydrogen_bonds_accepted": 0, "angle_from_the_leaving_atom": 124}], "other_changing_bonds": [{"atoms": "N1–H14", "length_ang": 1.435, "bond_order": 0.32}, {"atoms": "F6–H15", "length_ang": 1.151, "bond_order": 0.4}, {"atoms": "O7–H14", "length_ang": 1.116, "bond_order": 0.53}, {"atoms": "O7–H15", "length_ang": 1.198, "bond_order": 0.44}]}, {"point": "intermediate 7", "what": "an adduct", "molecules": "SiH₆N₂OF₂ + F⁻ + 2 H₂O", "free_energy_at_25_C_kJ_per_mol": {"ωB97M-V": -17.7, "PBE0-D3(BJ)": -16.9, "r²SCAN-D4": -25.2, "LC-ωPBE-D3(BJ)": -15.5, "CCSD(T)": -15.1, "ωB97M-V in C-PCM": -20.5}, "energy_without_thermal_terms_by_ωB97M-V_kJ_per_mol": -98.3, "note": "It's the same molecule as intermediate 3, but for its conformer and any protons away from the centre, with a like group named as the one that leaves. So no saddle need be crossed between them.", "centre": "Si2", "centre's_charge": 1.9, "centre's_neighbours": [{"atoms": "Si2–N5", "group": "NH₂, which leaves", "length_ang": 1.711, "bond_order": 0.82, "charge": -1.06, "hydrogen_bonds_accepted": 0}, {"atoms": "Si2–N1", "group": "NH₃", "length_ang": 1.985, "bond_order": 0.42, "charge": -0.78, "hydrogen_bonds_accepted": 0, "angle_from_the_leaving_atom": 89}, {"atoms": "Si2–F3", "group": "F", "length_ang": 1.659, "bond_order": 0.55, "charge": -0.62, "hydrogen_bonds_accepted": 0, "angle_from_the_leaving_atom": 120}, {"atoms": "Si2–F4", "group": "F", "length_ang": 1.7, "bond_order": 0.5, "charge": -0.66, "hydrogen_bonds_accepted": 0, "angle_from_the_leaving_atom": 92}, {"atoms": "Si2–O8", "group": "OH", "length_ang": 1.653, "bond_order": 0.74, "charge": -0.96, "hydrogen_bonds_accepted": 0, "angle_from_the_leaving_atom": 126}]}, {"point": "saddle 9", "what": "Between the two ends of its descents, Si2–F6 forms.", "unstable_mode_per_cm": "132i", "that_mode_mostly_changes": ["Si2–F6"], "free_energy_at_25_C_kJ_per_mol": {"ωB97M-V": 25.5, "PBE0-D3(BJ)": 35.6, "r²SCAN-D4": 21.2, "LC-ωPBE-D3(BJ)": 32.2, "CCSD(T)": 33.6, "ωB97M-V in C-PCM": 29.8}, "energy_without_thermal_terms_by_ωB97M-V_kJ_per_mol": -51.0, "centre": "Si2", "centre's_charge": 1.88, "centre's_neighbours": [{"atoms": "Si2–N5", "group": "NH₂, which leaves", "length_ang": 1.743, "bond_order": 0.79, "charge": -1.04, "hydrogen_bonds_accepted": 0}, {"atoms": "Si2–N1", "group": "NH₃", "length_ang": 1.916, "bond_order": 0.47, "charge": -0.76, "hydrogen_bonds_accepted": 0, "angle_from_the_leaving_atom": 161}, {"atoms": "Si2–F3", "group": "F", "length_ang": 1.703, "bond_order": 0.5, "charge": -0.64, "hydrogen_bonds_accepted": 0, "angle_from_the_leaving_atom": 92}, {"atoms": "Si2–F4", "group": "F", "length_ang": 1.704, "bond_order": 0.5, "charge": -0.64, "hydrogen_bonds_accepted": 0, "angle_from_the_leaving_atom": 92}, {"atoms": "Si2–F6", "group": "F", "length_ang": 2.462, "bond_order": 0.14, "charge": -0.69, "hydrogen_bonds_accepted": 2, "angle_from_the_leaving_atom": 88}, {"atoms": "Si2–O8", "group": "OH", "length_ang": 1.694, "bond_order": 0.66, "charge": -0.95, "hydrogen_bonds_accepted": 0, "angle_from_the_leaving_atom": 107}]}, {"point": "intermediate 8", "what": "an adduct", "molecules": "SiH₆N₂OF₃⁻ + 2 H₂O", "free_energy_at_25_C_kJ_per_mol": {"ωB97M-V": -13.8, "PBE0-D3(BJ)": -8.3, "r²SCAN-D4": -21.2, "LC-ωPBE-D3(BJ)": -8.7, "CCSD(T)": -9.2, "ωB97M-V in C-PCM": -15.7}, "energy_without_thermal_terms_by_ωB97M-V_kJ_per_mol": -103.0, "note": "It's the same molecule as intermediate 4, but for its conformer and any protons away from the centre, with a like group named as the one that leaves. So no saddle need be crossed between them.", "centre": "Si2", "centre's_charge": 1.9, "centre's_neighbours": [{"atoms": "Si2–N5", "group": "NH₂, which leaves", "length_ang": 1.823, "bond_order": 0.61, "charge": -1.0, "hydrogen_bonds_accepted": 1}, {"atoms": "Si2–N1", "group": "NH₃", "length_ang": 2.001, "bond_order": 0.39, "charge": -0.76, "hydrogen_bonds_accepted": 0, "angle_from_the_leaving_atom": 90}, {"atoms": "Si2–F3", "group": "F", "length_ang": 1.726, "bond_order": 0.48, "charge": -0.67, "hydrogen_bonds_accepted": 0, "angle_from_the_leaving_atom": 91}, {"atoms": "Si2–F4", "group": "F", "length_ang": 1.734, "bond_order": 0.49, "charge": -0.66, "hydrogen_bonds_accepted": 0, "angle_from_the_leaving_atom": 175}, {"atoms": "Si2–F6", "group": "F", "length_ang": 1.718, "bond_order": 0.5, "charge": -0.66, "hydrogen_bonds_accepted": 0, "angle_from_the_leaving_atom": 95}, {"atoms": "Si2–O8", "group": "OH", "length_ang": 1.759, "bond_order": 0.56, "charge": -0.92, "hydrogen_bonds_accepted": 1, "angle_from_the_leaving_atom": 90}]}, {"point": "saddle 10", "what": "Between the two ends of its descents, H19 moves from O7 to N5.", "unstable_mode_per_cm": "993i", "that_mode_mostly_changes": ["N5–H19", "O7–H19"], "free_energy_at_25_C_kJ_per_mol": {"ωB97M-V": -11.1, "PBE0-D3(BJ)": -10.7, "r²SCAN-D4": -26.1, "LC-ωPBE-D3(BJ)": -9.2, "CCSD(T)": -5.9, "ωB97M-V in C-PCM": -13.4}, "energy_without_thermal_terms_by_ωB97M-V_kJ_per_mol": -93.5, "centre": "Si2", "centre's_charge": 1.91, "centre's_neighbours": [{"atoms": "Si2–N5", "group": "NH₂, which leaves", "length_ang": 1.859, "bond_order": 0.55, "charge": -0.91, "hydrogen_bonds_accepted": 1}, {"atoms": "Si2–N1", "group": "NH₃", "length_ang": 1.989, "bond_order": 0.41, "charge": -0.77, "hydrogen_bonds_accepted": 0, "angle_from_the_leaving_atom": 91}, {"atoms": "Si2–F3", "group": "F", "length_ang": 1.72, "bond_order": 0.49, "charge": -0.66, "hydrogen_bonds_accepted": 0, "angle_from_the_leaving_atom": 90}, {"atoms": "Si2–F4", "group": "F", "length_ang": 1.719, "bond_order": 0.5, "charge": -0.66, "hydrogen_bonds_accepted": 0, "angle_from_the_leaving_atom": 177}, {"atoms": "Si2–F6", "group": "F", "length_ang": 1.71, "bond_order": 0.51, "charge": -0.66, "hydrogen_bonds_accepted": 0, "angle_from_the_leaving_atom": 93}, {"atoms": "Si2–O8", "group": "OH", "length_ang": 1.752, "bond_order": 0.57, "charge": -0.92, "hydrogen_bonds_accepted": 1, "angle_from_the_leaving_atom": 89}], "other_changing_bonds": [{"atoms": "N5–H19", "length_ang": 1.315, "bond_order": 0.42}, {"atoms": "O7–H19", "length_ang": 1.203, "bond_order": 0.45}]}, "intermediate 5", "saddle 6", "intermediate 6", "saddle 7", "the products' complex"], "barrier_at_25_C_kJ_per_mol": {"ωB97M-V": 53.1, "PBE0-D3(BJ)": 52.5, "r²SCAN-D4": 46.5, "LC-ωPBE-D3(BJ)": 50.6, "CCSD(T)": 61.5, "ωB97M-V in C-PCM": 50.4}}, "ways_into_side_wells": [{"from": "intermediate 7", "to": "an adduct", "point": "saddle 11", "what": "Between the two ends of its descents, Si2–O8 forms.", "unstable_mode_per_cm": "99i", "that_mode_mostly_changes": ["Si2–O8"], "free_energy_at_25_C_kJ_per_mol": {"ωB97M-V": 41.7, "PBE0-D3(BJ)": 46.2, "r²SCAN-D4": 34.2, "LC-ωPBE-D3(BJ)": 46.9, "CCSD(T)": 49.4, "ωB97M-V in C-PCM": 42.9}, "energy_without_thermal_terms_by_ωB97M-V_kJ_per_mol": -49.3, "centre": "Si2", "centre's_charge": 1.89, "centre's_neighbours": [{"atoms": "Si2–N5", "group": "NH₂, which leaves", "length_ang": 1.768, "bond_order": 0.71, "charge": -1.02, "hydrogen_bonds_accepted": 1}, {"atoms": "Si2–N1", "group": "NH₃", "length_ang": 1.946, "bond_order": 0.45, "charge": -0.78, "hydrogen_bonds_accepted": 0, "angle_from_the_leaving_atom": 88}, {"atoms": "Si2–F3", "group": "F", "length_ang": 1.687, "bond_order": 0.54, "charge": -0.63, "hydrogen_bonds_accepted": 0, "angle_from_the_leaving_atom": 158}, {"atoms": "Si2–F4", "group": "F", "length_ang": 1.684, "bond_order": 0.54, "charge": -0.63, "hydrogen_bonds_accepted": 0, "angle_from_the_leaving_atom": 92}, {"atoms": "Si2–O8", "group": "OH₂", "length_ang": 2.599, "bond_order": 0.13, "charge": -0.8, "hydrogen_bonds_accepted": 0, "angle_from_the_leaving_atom": 84}, {"atoms": "Si2–O9", "group": "OH", "length_ang": 1.685, "bond_order": 0.67, "charge": -0.94, "hydrogen_bonds_accepted": 0, "angle_from_the_leaving_atom": 103}]}, {"from": "an adduct", "to": "an adduct", "point": "saddle 12", "what": "Between the two ends of its descents, H15 moves from O8 to O7 and H19 moves from O7 to N5.", "unstable_mode_per_cm": "1039i", "that_mode_mostly_changes": ["N5–H19", "O7–H19"], "free_energy_at_25_C_kJ_per_mol": {"ωB97M-V": 33.1, "PBE0-D3(BJ)": 27.2, "r²SCAN-D4": 12.5, "LC-ωPBE-D3(BJ)": 28.2, "CCSD(T)": 43.0, "ωB97M-V in C-PCM": 27.7}, "energy_without_thermal_terms_by_ωB97M-V_kJ_per_mol": -45.1, "centre": "Si2", "centre's_charge": 1.87, "centre's_neighbours": [{"atoms": "Si2–N5", "group": "NH₂, which leaves", "length_ang": 1.853, "bond_order": 0.57, "charge": -0.89, "hydrogen_bonds_accepted": 1}, {"atoms": "Si2–N1", "group": "NH₃", "length_ang": 1.965, "bond_order": 0.44, "charge": -0.76, "hydrogen_bonds_accepted": 0, "angle_from_the_leaving_atom": 173}, {"atoms": "Si2–F3", "group": "F", "length_ang": 1.72, "bond_order": 0.48, "charge": -0.66, "hydrogen_bonds_accepted": 0, "angle_from_the_leaving_atom": 89}, {"atoms": "Si2–F4", "group": "F", "length_ang": 1.702, "bond_order": 0.5, "charge": -0.66, "hydrogen_bonds_accepted": 0, "angle_from_the_leaving_atom": 95}, {"atoms": "Si2–O8", "group": "OH₂", "length_ang": 1.858, "bond_order": 0.45, "charge": -0.78, "hydrogen_bonds_accepted": 0, "angle_from_the_leaving_atom": 91}, {"atoms": "Si2–O9", "group": "OH", "length_ang": 1.736, "bond_order": 0.6, "charge": -0.97, "hydrogen_bonds_accepted": 0, "angle_from_the_leaving_atom": 95}], "other_changing_bonds": [{"atoms": "N5–H19", "length_ang": 1.315, "bond_order": 0.42}, {"atoms": "O7–H19", "length_ang": 1.204, "bond_order": 0.44}]}, {"from": "intermediate 3", "to": "an adduct", "point": "saddle 13", "what": "Between the two ends of its descents, Si2–O8 forms.", "unstable_mode_per_cm": "88i", "that_mode_mostly_changes": ["Si2–O8"], "free_energy_at_25_C_kJ_per_mol": {"ωB97M-V": 42.6, "PBE0-D3(BJ)": 47.1, "r²SCAN-D4": 35.2, "LC-ωPBE-D3(BJ)": 47.5, "CCSD(T)": 51.0, "ωB97M-V in C-PCM": 44.2}, "energy_without_thermal_terms_by_ωB97M-V_kJ_per_mol": -49.7, "centre": "Si2", "centre's_charge": 1.89, "centre's_neighbours": [{"atoms": "Si2–N5", "group": "NH₃, which leaves", "length_ang": 1.946, "bond_order": 0.45, "charge": -0.78, "hydrogen_bonds_accepted": 0}, {"atoms": "Si2–N1", "group": "NH₂", "length_ang": 1.771, "bond_order": 0.71, "charge": -1.02, "hydrogen_bonds_accepted": 1, "angle_from_the_leaving_atom": 88}, {"atoms": "Si2–F3", "group": "F", "length_ang": 1.684, "bond_order": 0.54, "charge": -0.63, "hydrogen_bonds_accepted": 0, "angle_from_the_leaving_atom": 161}, {"atoms": "Si2–F4", "group": "F", "length_ang": 1.684, "bond_order": 0.54, "charge": -0.63, "hydrogen_bonds_accepted": 0, "angle_from_the_leaving_atom": 84}, {"atoms": "Si2–O8", "group": "OH₂", "length_ang": 2.578, "bond_order": 0.13, "charge": -0.79, "hydrogen_bonds_accepted": 0, "angle_from_the_leaving_atom": 83}, {"atoms": "Si2–O9", "group": "OH", "length_ang": 1.686, "bond_order": 0.67, "charge": -0.94, "hydrogen_bonds_accepted": 0, "angle_from_the_leaving_atom": 97}]}, {"from": "an adduct", "to": "an adduct", "point": "saddle 14", "what": "Between the two ends of its descents, H11 moves from O7 to N1 and H14 moves from O8 to O7.", "unstable_mode_per_cm": "1018i", "that_mode_mostly_changes": ["N1–H11", "O7–H11"], "free_energy_at_25_C_kJ_per_mol": {"ωB97M-V": 37.0, "PBE0-D3(BJ)": 31.4, "r²SCAN-D4": 16.3, "LC-ωPBE-D3(BJ)": 31.9, "CCSD(T)": 47.0, "ωB97M-V in C-PCM": 33.0}, "energy_without_thermal_terms_by_ωB97M-V_kJ_per_mol": -38.8, "centre": "Si2", "centre's_charge": 1.87, "centre's_neighbours": [{"atoms": "Si2–N5", "group": "NH₃, which leaves", "length_ang": 1.986, "bond_order": 0.41, "charge": -0.77, "hydrogen_bonds_accepted": 0}, {"atoms": "Si2–N1", "group": "NH₂", "length_ang": 1.874, "bond_order": 0.56, "charge": -0.9, "hydrogen_bonds_accepted": 1, "angle_from_the_leaving_atom": 88}, {"atoms": "Si2–F3", "group": "F", "length_ang": 1.707, "bond_order": 0.5, "charge": -0.66, "hydrogen_bonds_accepted": 0, "angle_from_the_leaving_atom": 88}, {"atoms": "Si2–F4", "group": "F", "length_ang": 1.707, "bond_order": 0.5, "charge": -0.65, "hydrogen_bonds_accepted": 0, "angle_from_the_leaving_atom": 176}, {"atoms": "Si2–O8", "group": "OH₂", "length_ang": 1.836, "bond_order": 0.46, "charge": -0.79, "hydrogen_bonds_accepted": 0, "angle_from_the_leaving_atom": 87}, {"atoms": "Si2–O9", "group": "OH", "length_ang": 1.731, "bond_order": 0.62, "charge": -0.97, "hydrogen_bonds_accepted": 0, "angle_from_the_leaving_atom": 90}], "other_changing_bonds": [{"atoms": "N1–H11", "length_ang": 1.321, "bond_order": 0.42}, {"atoms": "O7–H11", "length_ang": 1.198, "bond_order": 0.45}]}, {"from": "intermediate 3", "to": "an adduct", "point": "saddle 15", "what": "Between the two ends of its descents, H15 moves from O7 to F6, H16 moves from O9 to O7 and H18 moves from O8 to O9.", "unstable_mode_per_cm": "732i", "that_mode_mostly_changes": ["O9–H18", "O8–H18"], "free_energy_at_25_C_kJ_per_mol": {"ωB97M-V": 49.5, "PBE0-D3(BJ)": 37.4, "r²SCAN-D4": 26.0, "LC-ωPBE-D3(BJ)": 47.4, "CCSD(T)": 58.6, "ωB97M-V in C-PCM": 46.5}, "energy_without_thermal_terms_by_ωB97M-V_kJ_per_mol": -20.8, "centre": "Si2", "centre's_charge": 1.89, "centre's_neighbours": [{"atoms": "Si2–N5", "group": "NH₃, which leaves", "length_ang": 2.032, "bond_order": 0.38, "charge": -0.78, "hydrogen_bonds_accepted": 0}, {"atoms": "Si2–N1", "group": "NH₂", "length_ang": 1.745, "bond_order": 0.74, "charge": -1.02, "hydrogen_bonds_accepted": 1, "angle_from_the_leaving_atom": 87}, {"atoms": "Si2–F3", "group": "F", "length_ang": 1.712, "bond_order": 0.5, "charge": -0.66, "hydrogen_bonds_accepted": 0, "angle_from_the_leaving_atom": 173}, {"atoms": "Si2–F4", "group": "F", "length_ang": 1.654, "bond_order": 0.57, "charge": -0.61, "hydrogen_bonds_accepted": 0, "angle_from_the_leaving_atom": 85}, {"atoms": "Si2–O8", "group": "OH", "length_ang": 1.62, "bond_order": 0.84, "charge": -1.06, "hydrogen_bonds_accepted": 0, "angle_from_the_leaving_atom": 89}], "other_changing_bonds": [{"atoms": "F6–H15", "length_ang": 1.068, "bond_order": 0.48}, {"atoms": "O7–H15", "length_ang": 1.311, "bond_order": 0.34}, {"atoms": "O7–H16", "length_ang": 1.034, "bond_order": 0.65}, {"atoms": "O8–H18", "length_ang": 1.165, "bond_order": 0.47}, {"atoms": "O9–H16", "length_ang": 1.534, "bond_order": 0.21}, {"atoms": "O9–H18", "length_ang": 1.265, "bond_order": 0.39}]}, {"from": "an adduct", "to": "an adduct", "point": "saddle 16", "what": "Between the two ends of its descents, H15 moves from F6 to N1.", "unstable_mode_per_cm": "406i", "that_mode_mostly_changes": ["N1–H15"], "free_energy_at_25_C_kJ_per_mol": {"ωB97M-V": 62.3, "PBE0-D3(BJ)": 64.0, "r²SCAN-D4": 56.1, "LC-ωPBE-D3(BJ)": 67.2, "CCSD(T)": 64.0, "ωB97M-V in C-PCM": 63.0}, "energy_without_thermal_terms_by_ωB97M-V_kJ_per_mol": 0.9, "centre": "Si2", "centre's_charge": 1.84, "centre's_neighbours": [{"atoms": "Si2–N5", "group": "NH₃, which leaves", "length_ang": 2.072, "bond_order": 0.35, "charge": -0.77, "hydrogen_bonds_accepted": 0}, {"atoms": "Si2–N1", "group": "NH₂", "length_ang": 1.726, "bond_order": 0.78, "charge": -1.06, "hydrogen_bonds_accepted": 0, "angle_from_the_leaving_atom": 87}, {"atoms": "Si2–F3", "group": "F", "length_ang": 1.714, "bond_order": 0.5, "charge": -0.66, "hydrogen_bonds_accepted": 0, "angle_from_the_leaving_atom": 171}, {"atoms": "Si2–F4", "group": "F", "length_ang": 1.68, "bond_order": 0.52, "charge": -0.61, "hydrogen_bonds_accepted": 1, "angle_from_the_leaving_atom": 83}, {"atoms": "Si2–O8", "group": "O", "length_ang": 1.598, "bond_order": 0.94, "charge": -1.08, "hydrogen_bonds_accepted": 2, "angle_from_the_leaving_atom": 90}], "other_changing_bonds": [{"atoms": "N1–H15", "length_ang": 2.454, "bond_order": 0}, {"atoms": "F6–H15", "length_ang": 0.944, "bond_order": 0.71}], "other_imaginary_modes_counted_as_real_per_cm": ["4i"]}], "net_reaction": {"about": "That bond's reaction with the neutral reagent, between separate molecules in the continuum with no explicit water, each at 1 mol/L but for water, which is pure. Against eight measured equilibria, ωB97M-V's net reactions are 28 kJ/mol (109%) too favourable for the four in which HF replaces a borate's OH, and 6 (47%) off on average for the rest. Against the NBS tables (Wagman et al., J. Phys. Chem. Ref. Data 11, Suppl. 2, 1982), ωB97M-V in SMD hydrates a lone HF 14 kJ/mol (43%) too weakly, and a water 4 kJ/mol (16%) too strongly, which by itself makes the side with HF too high.", "smiles": "F + N[Si](N)(F)F >> N + N[Si](F)(F)F", "free_energy_at_25_C_kJ_per_mol": {"ωB97M-V": -63.4, "PBE0-D3(BJ)": -60.2, "r²SCAN-D4": -68.9, "LC-ωPBE-D3(BJ)": -58.2, "CCSD(T)": -66.0, "ωB97M-V in C-PCM": -66.0}, "energy_without_thermal_terms_by_ωB97M-V_kJ_per_mol": -60.9}, "other_saddles_or_held_points": {"about": "These are the structures' own B3LYP-D4 energies, with no thermal terms, above the reactants' complex. None is on the paths above.", "list": [{"between": ["intermediate 6", "an adduct"], "is_a_saddle": true, "energy_kJ_per_mol": 7.2, "changing_bonds_ang": ["Si–F 2.49"]}, {"between": ["the reactants' complex", "intermediate 2"], "is_a_saddle": true, "energy_kJ_per_mol": 17.5, "changing_bonds_ang": ["Si–O 2.50"]}]}, "starts_in_the_search": 8531, "series": ["Si–NH₂, with NH₂ or F on the centre, in which what changes is the number of F groups on the centre", "Si(NH₂)F₂–NH₂ with each etchant"], "structures_ang": {"the separate cluster": ["N -0.305 1.203 0.773", "Si 0.489 -0.055 0.002", "N -0.561 -1.105 -0.774", "F 1.579 0.360 -1.120", "F 1.455 -0.704 1.128", "H -1.067 1.712 0.331", "H 0.102 1.713 1.554", "H -1.418 -1.436 -0.336", "H -0.275 -1.687 -1.558"], "the reactants' complex": ["N -0.564 -0.784 1.217", "Si 0.420 0.304 2.035", "F -0.330 1.451 2.890", "F 1.167 -0.531 3.199", "N 1.435 1.139 0.972", "F -2.029 0.138 -0.990", "O 1.005 -2.197 -0.863", "O -0.559 2.299 -0.962", "O -0.742 -1.152 -2.779", "H -1.156 -0.452 0.432", "H -1.023 -1.530 1.740", "H 1.941 1.962 1.300", "H 2.003 0.608 0.312", "H 0.458 -1.865 -1.612", "H 0.569 -1.794 -0.082", "H 0.159 2.018 -0.360", "H -1.154 1.500 -0.996", "H -0.330 -0.490 -3.353", "H -1.269 -0.624 -2.102"], "saddle 1": ["N 2.163 0.545 0.689", "Si 1.657 -1.082 0.655", "F 2.285 -1.751 1.994", "F 2.429 -1.912 -0.503", "N 0.017 -1.443 0.704", "F -1.572 0.619 -0.627", "O -4.039 -0.066 -1.000", "O 0.701 0.126 -1.788", "O -0.295 2.100 1.170", "H 2.924 0.773 1.331", "H 2.306 1.008 -0.207", "H -0.686 -0.825 0.289", "H -0.352 -2.024 1.453", "H -3.094 0.225 -0.861", "H 0.571 1.638 1.133", "H -0.209 0.334 -1.441", "H -0.839 1.593 0.516", "H 0.571 -0.614 -2.397", "H -4.538 0.756 -1.111"], "intermediate 1": ["N 1.851 0.241 0.016", "Si 1.084 -1.278 0.201", "F 1.836 -1.567 1.701", "F 1.862 -2.574 -0.473", "N -0.498 -1.537 0.863", "F -1.205 0.729 -1.965", "O -1.381 0.992 1.938", "O 0.257 -1.075 -1.495", "O -1.062 2.705 -0.278", "H 2.349 0.672 0.789", "H 1.591 0.910 -0.701", "H -1.254 -1.825 0.245", "H -0.553 -2.041 1.746", "H -1.075 0.136 1.549", "H -1.832 3.272 -0.428", "H 0.869 -1.154 -2.243", "H -1.134 1.982 -0.960", "H -0.421 -0.226 -1.708", "H -1.284 1.637 1.203"], "saddle 2": ["N 0.888 1.451 -1.026", "Si 1.447 0.568 0.333", "F 2.327 1.370 1.492", "F 2.898 0.152 -0.482", "N 1.112 -1.108 0.667", "F -2.416 -0.319 -1.649", "O -0.397 -2.072 -1.592", "O -0.072 1.099 1.240", "O -2.301 0.420 0.604", "H 1.319 1.341 -1.938", "H -0.043 1.852 -1.078", "H 1.893 -1.760 0.634", "H -1.150 -1.436 -1.658", "H -2.357 0.073 -0.443", "H 0.129 -1.738 -0.823", "H -0.001 1.047 2.204", "H -1.197 0.731 0.913", "H -2.565 -0.325 1.167", "H 0.487 -1.346 1.434"], "intermediate 2": ["N -1.312 0.878 0.161", "Si -1.217 -0.853 0.469", "F -1.364 -1.146 -1.247", "F -1.048 -0.545 2.160", "N 0.326 -1.699 0.469", "F 1.130 2.823 -2.647", "O 1.097 2.034 -0.378", "O -2.636 -1.718 0.780", "O 2.590 -0.194 -0.005", "H -1.822 1.140 -0.682", "H -1.650 1.440 0.942", "H 1.763 -0.739 0.188", "H 0.587 -2.119 1.361", "H 0.200 1.604 -0.170", "H 1.115 2.469 -1.678", "H 1.746 1.292 -0.251", "H 3.094 -0.199 0.823", "H -3.036 -2.073 -0.027", "H 0.440 -2.394 -0.269"], "saddle 3": ["N -1.148 1.554 -2.286", "Si -0.699 0.855 -0.786", "F -2.315 1.034 -0.180", "F 0.934 0.641 -1.363", "N -0.798 -0.904 -0.461", "F 1.911 -0.943 2.514", "O 3.032 -0.350 0.114", "O -0.072 1.739 0.507", "O -0.338 -1.379 2.000", "H -0.485 1.742 -3.031", "H -2.072 1.935 -2.462", "H -0.144 -1.465 -1.009", "H 0.814 -1.171 2.270", "H 2.283 0.013 -0.401", "H 2.646 -0.559 0.993", "H -0.759 2.046 1.115", "H -0.529 -2.317 2.159", "H -0.528 -1.184 0.914", "H -1.734 -1.286 -0.608"], "intermediate 3": ["N -0.076 0.724 -1.905", "Si -0.848 1.256 -0.455", "F -2.275 1.647 -1.284", "F -0.704 2.818 0.065", "N 0.852 0.935 0.516", "F 1.480 -1.774 0.706", "O -0.485 -1.504 2.302", "O -1.674 0.257 0.572", "O 0.155 -2.195 -1.525", "H -0.036 -1.260 -1.758", "H 0.936 0.735 -2.006", "H 1.157 -0.063 0.524", "H 0.773 1.221 1.496", "H -0.150 -1.131 3.131", "H -1.206 -0.305 1.236", "H 0.331 -1.674 1.737", "H -0.525 0.932 -2.795", "H 0.673 -2.105 -0.681", "H 1.622 1.486 0.126"], "saddle 4": ["N -2.306 1.226 -0.293", "Si -0.784 0.375 -0.173", "F -1.120 -0.804 -1.329", "F -0.183 1.247 1.159", "N -1.328 -0.940 1.127", "F 1.103 -1.029 0.297", "O 2.762 0.663 1.344", "O 0.344 1.091 -1.231", "O 2.100 -1.910 -1.917", "H -2.776 1.183 -1.195", "H 1.699 -1.549 -1.076", "H -0.528 -1.551 1.317", "H -2.103 -1.517 0.788", "H 2.163 1.382 1.598", "H 2.144 -0.006 0.935", "H 0.910 1.738 -0.789", "H -2.312 2.191 0.033", "H 1.837 -1.279 -2.602", "H -1.623 -0.512 2.008"], "intermediate 4": ["N -1.404 0.020 -0.074", "Si -0.259 1.415 0.186", "F -0.974 1.760 1.718", "F -1.263 2.587 -0.567", "N 0.966 0.227 1.232", "F 0.916 2.650 0.496", "O -0.492 -2.471 0.303", "O 0.583 0.993 -1.300", "O 1.287 -1.616 -1.725", "H -2.260 0.141 0.468", "H -1.698 -0.026 -1.051", "H 1.652 0.775 1.756", "H 1.305 1.607 -1.490", "H -0.879 -1.521 0.191", "H 1.055 -0.658 -1.621", "H -1.192 -3.066 -0.003", "H 0.456 -0.345 1.909", "H 0.713 -2.055 -1.060", "H 1.489 -0.416 0.632"], "saddle 5": ["N 0.764 -0.845 1.172", "Si 0.709 0.748 0.229", "F 2.410 0.805 -0.014", "F -0.992 0.911 0.451", "N 0.661 2.507 -0.684", "F 0.924 1.658 1.688", "O -1.881 -1.655 -1.552", "O 0.514 -0.022 -1.310", "O -1.337 -2.226 0.972", "H 1.528 -1.433 0.832", "H 0.956 -0.692 2.165", "H 1.025 3.262 -0.097", "H -0.345 -0.473 -1.410", "H -0.338 -1.582 1.081", "H -1.732 -1.917 -0.590", "H -2.710 -1.156 -1.550", "H -0.292 2.766 -0.949", "H -1.081 -3.149 1.108", "H 1.217 2.495 -1.543"], "intermediate 5": ["N -1.460 0.085 -0.196", "Si -0.124 1.406 0.331", "F -0.997 1.522 1.799", "F -1.095 2.597 -0.395", "N 0.943 0.034 1.161", "F 0.982 2.568 0.897", "O -0.188 -2.323 0.322", "O 0.765 1.093 -1.134", "O 1.067 -1.595 -1.899", "H -2.350 0.249 0.280", "H -1.645 0.135 -1.201", "H 1.908 0.073 0.822", "H 0.479 1.653 -1.869", "H -1.169 -0.902 0.009", "H 1.004 -0.630 -1.720", "H -0.309 -3.187 0.739", "H 0.980 0.165 2.174", "H 0.617 -1.996 -1.097", "H 0.591 -0.945 0.978"], "saddle 6": ["N -0.633 1.087 1.367", "Si 0.840 -0.008 0.621", "F 0.868 -0.855 2.103", "F 1.859 1.202 1.324", "N 0.914 1.148 -1.000", "F 2.233 -0.790 0.027", "O 0.047 -1.435 -2.676", "O -0.250 -1.021 -0.148", "O -2.540 -1.019 0.647", "H -0.448 1.316 2.347", "H -1.510 0.541 1.328", "H 0.939 0.549 -1.832", "H 1.748 1.741 -1.019", "H -2.627 -1.708 1.321", "H 0.732 -2.113 -2.771", "H -0.069 -1.315 -1.667", "H -0.806 1.978 0.893", "H -1.404 -1.062 0.258", "H 0.108 1.766 -1.123"], "intermediate 6": ["N 2.127 0.160 0.001", "Si 0.344 -0.494 -0.461", "F 0.278 0.593 -1.809", "F 1.151 -1.589 -1.552", "N -1.321 -1.305 -1.085", "F 0.532 -1.744 0.725", "O 0.858 1.288 2.617", "O -0.427 0.547 0.576", "O -2.710 1.356 -0.136", "H 2.849 -0.561 -0.065", "H 2.413 0.929 -0.612", "H -1.588 -2.106 -0.506", "H -2.087 -0.623 -1.029", "H -1.748 1.065 0.157", "H 0.753 0.597 3.287", "H 0.290 0.966 1.797", "H 2.130 0.524 0.962", "H -2.577 2.034 -0.814", "H -1.267 -1.638 -2.051"], "saddle 7": ["N 1.231 -0.320 -0.065", "Si -0.701 -0.150 -0.282", "F -0.767 -1.633 0.523", "F -2.207 -0.477 -0.960", "N -0.104 -2.000 -2.181", "F -0.311 0.764 -1.647", "O 0.509 3.069 0.880", "O -0.981 0.941 0.865", "O -0.444 0.248 3.312", "H 1.478 -0.651 0.871", "H 1.626 -0.981 -0.738", "H 0.203 -2.927 -1.879", "H 0.464 -1.750 -2.994", "H -0.656 0.518 2.353", "H -0.084 2.241 0.839", "H 0.307 3.560 0.071", "H 1.702 0.579 -0.205", "H -0.204 1.075 3.755", "H -1.062 -2.107 -2.520"], "the products' complex": ["N -1.229 -0.559 0.151", "Si -0.805 1.243 -0.591", "F -1.896 0.814 -1.858", "F 0.459 0.437 -1.434", "N 2.004 -1.966 -0.407", "F -0.433 2.700 -1.403", "O 1.630 -0.535 1.967", "O -2.107 1.940 0.342", "O 0.310 1.535 0.726", "H -2.171 -0.581 0.548", "H -0.583 -0.834 0.895", "H 1.540 -1.270 -0.999", "H -2.908 2.049 -0.186", "H -1.187 -1.286 -0.568", "H 1.184 0.251 1.567", "H 1.822 -1.113 1.179", "H 2.944 -2.110 -0.781", "H -0.076 2.133 1.379", "H 1.501 -2.848 -0.525"], "saddle 8": ["N -0.925 0.753 0.930", "Si -0.724 -1.024 0.865", "F -1.152 -0.966 -0.850", "F -0.331 -1.040 2.537", "N 0.802 -1.693 0.454", "F 1.499 2.273 -1.837", "O 1.277 1.959 0.480", "O -2.094 -1.954 1.184", "O 0.295 0.097 -2.926", "H -1.568 1.125 0.229", "H -1.227 1.096 1.843", "H 0.736 0.890 -2.548", "H 1.459 -2.021 1.154", "H 0.324 1.414 0.681", "H 1.405 2.116 -0.700", "H 1.996 1.382 0.785", "H -0.212 -0.281 -2.179", "H -2.607 -2.151 0.388", "H 1.048 -1.973 -0.489"], "intermediate 7": ["N 0.157 0.471 0.924", "Si 0.478 1.351 -0.826", "F -0.454 2.582 -0.218", "F 0.730 2.243 -2.251", "N 2.156 1.299 -0.496", "F -1.411 -1.918 -0.536", "O -2.726 -0.487 1.174", "O -0.393 0.202 -1.634", "O 0.782 -2.498 0.709", "H -0.848 0.354 1.120", "H 0.569 -0.472 0.982", "H 2.584 0.820 0.289", "H 2.840 1.654 -1.157", "H -2.295 -1.080 0.496", "H -3.342 0.065 0.670", "H -0.768 -0.598 -1.174", "H 0.545 1.021 1.695", "H 1.461 -2.653 0.036", "H -0.063 -2.354 0.196"], "saddle 9": ["N -1.875 -0.537 0.502", "Si -0.125 0.093 0.961", "F 0.318 -1.551 0.931", "F -0.700 1.619 0.466", "N 1.534 0.602 0.798", "F -0.167 -0.281 -1.472", "O 1.596 -2.157 -1.669", "O -0.522 0.208 2.603", "O 0.038 2.146 -2.326", "H -2.111 -1.423 0.956", "H -2.613 0.138 0.720", "H 2.216 -0.099 0.524", "H -0.177 2.619 -1.507", "H 0.921 -1.421 -1.634", "H 1.633 -2.446 -0.745", "H 0.217 0.518 3.144", "H -1.870 -0.689 -0.513", "H -0.024 1.192 -2.037", "H 1.713 1.469 0.297"], "intermediate 8": ["N -1.560 0.191 -0.161", "Si -0.059 1.396 0.387", "F -1.006 1.653 1.806", "F -0.966 2.644 -0.404", "N 0.798 -0.011 1.167", "F 1.074 2.579 0.906", "O 0.087 -2.495 0.454", "O 0.781 1.062 -1.122", "O 0.797 -1.494 -2.093", "H -2.389 0.732 -0.420", "H -1.319 -0.395 -0.964", "H 1.789 -0.013 0.915", "H 0.557 1.708 -1.806", "H -1.837 -0.439 0.595", "H 0.823 -0.552 -1.789", "H 0.745 -3.089 0.843", "H 0.772 0.058 2.185", "H 0.560 -1.982 -1.273", "H 0.354 -1.551 0.773"], "saddle 10": ["N -1.527 0.154 -0.238", "Si -0.069 1.370 0.357", "F -0.998 1.545 1.794", "F -0.993 2.614 -0.388", "N 0.851 -0.045 1.135", "F 1.053 2.529 0.924", "O -0.046 -2.301 0.480", "O 0.792 1.062 -1.136", "O 0.900 -1.569 -1.990", "H -2.421 0.431 0.174", "H -1.643 0.178 -1.253", "H 1.833 -0.027 0.849", "H 0.538 1.677 -1.837", "H -1.363 -0.827 0.019", "H 0.890 -0.609 -1.765", "H 0.352 -2.990 1.031", "H 0.856 0.044 2.152", "H 0.584 -1.986 -1.150", "H 0.412 -1.249 0.843"], "saddle 11": ["N -0.265 -1.349 0.202", "Si -0.044 0.287 1.232", "F -1.695 0.121 1.538", "F -0.164 1.899 1.703", "N 1.424 0.610 0.302", "F -1.146 -0.718 -2.343", "O 1.312 0.285 -2.525", "O -1.247 1.339 -0.818", "O 0.545 -0.438 2.634", "H -0.621 -1.187 -0.768", "H 0.617 -1.860 0.107", "H 2.111 -0.143 0.345", "H 1.897 1.472 0.570", "H -2.144 1.441 -0.470", "H 0.413 -0.122 -2.592", "H -1.309 0.594 -1.482", "H -0.922 -1.986 0.661", "H -0.132 -0.736 3.258", "H 1.372 0.489 -1.555"], "saddle 12": ["N -1.567 -0.686 1.363", "Si -0.028 -0.751 0.142", "F 0.877 -0.185 1.490", "F 0.209 -2.363 0.637", "N 1.515 -0.667 -0.881", "F -1.696 2.174 1.352", "O 1.781 1.764 -1.435", "O -0.438 1.010 -0.285", "O -1.041 -1.300 -1.156", "H -1.849 0.283 1.585", "H -1.347 -1.145 2.251", "H 2.328 -1.008 -0.364", "H 1.447 -1.239 -1.724", "H 2.446 2.145 -0.842", "H 0.351 1.509 -0.663", "H -0.979 1.610 0.453", "H -2.381 -1.164 0.970", "H -1.389 -0.567 -1.681", "H 1.762 0.581 -1.212"], "saddle 13": ["N -0.297 -1.413 0.419", "Si -0.287 0.144 1.262", "F -1.883 -0.057 1.759", "F -0.465 1.804 1.482", "N 1.259 0.647 0.192", "F 0.435 1.265 -2.368", "O 0.067 -1.377 -2.417", "O -1.582 0.943 -0.818", "O 0.560 -0.203 2.678", "H -1.041 -2.039 0.724", "H -0.140 -1.436 -1.449", "H 1.757 1.434 0.618", "H 1.017 0.930 -0.785", "H -0.874 1.125 -1.502", "H 0.245 -0.411 -2.533", "H -2.007 0.129 -1.126", "H 0.584 -1.925 0.495", "H 0.718 0.558 3.255", "H 1.936 -0.118 0.113"], "saddle 14": ["N -0.261 -1.412 0.741", "Si 0.423 -0.421 -0.695", "F 0.312 -1.769 -1.738", "F 1.990 -0.837 -0.163", "N -1.447 0.018 -1.199", "F 1.845 2.761 -0.370", "O 0.132 0.020 2.760", "O 0.375 1.077 0.365", "O 0.992 0.548 -2.012", "H -1.239 -1.693 0.642", "H -0.115 -0.741 1.868", "H -1.454 0.769 -1.895", "H -1.933 -0.779 -1.620", "H 0.347 0.888 1.348", "H -0.713 0.244 3.179", "H 1.078 1.901 0.091", "H 0.264 -2.285 0.833", "H 1.422 1.370 -1.722", "H -2.018 0.340 -0.412"], "saddle 15": ["N 1.308 0.322 0.888", "Si -0.098 -0.635 1.276", "F -0.431 0.354 2.632", "F 0.036 -1.959 2.258", "N 0.479 -1.906 -0.202", "F 0.445 -0.204 -2.723", "O 0.279 1.716 -1.330", "O -1.530 -0.462 0.539", "O -2.140 1.646 -0.496", "H 2.106 -0.103 0.418", "H 1.637 0.964 1.607", "H -0.204 -2.662 -0.289", "H 1.392 -2.349 -0.064", "H 0.728 1.360 -0.512", "H 0.358 0.679 -2.129", "H -0.710 1.784 -1.035", "H -2.309 2.317 0.181", "H -1.850 0.566 0.096", "H 0.503 -1.428 -1.114"], "saddle 16": ["N 0.138 -0.989 -1.554", "Si -0.101 0.371 -0.518", "F 0.904 1.351 -1.501", "F -1.437 1.248 -1.036", "N -1.544 -0.769 0.438", "F -2.376 -0.059 -3.308", "O 0.487 -0.773 3.012", "O 0.542 0.741 0.898", "O 2.878 1.874 1.065", "H 0.909 -0.986 -2.216", "H -0.133 -1.936 -1.304", "H -2.030 -0.192 1.129", "H -1.135 -1.552 0.955", "H 0.513 -0.185 2.185", "H -1.810 0.103 -2.571", "H 1.384 -0.735 3.373", "H 1.964 1.443 0.951", "H 3.108 2.199 0.183", "H -2.261 -1.156 -0.181"]}, "run_times": ["search by a learned potential (OrbMol-v2) plus a model of solvation, 3 runs (10 to 19 atoms): 97 to 1,255 s each on 16 vCPUs (AMD EPYC, Intel Xeon).", "convergence of saddles, with the descents to their ends, by B3LYP-D4 in C-PCM water, in PySCF, 18 runs (19 atoms): 107 to 438 s each on 8 vCPUs (AMD EPYC).", "relaxation of the lowest candidates by B3LYP-D4 in C-PCM water, in PySCF, 12 runs (19 atoms): 22 to 261 s each on 8 vCPUs (AMD EPYC, Intel Xeon).", "vibrations by B3LYP-D4 in C-PCM water, in PySCF, 26 runs (19 atoms): 221 to 442 s each on 16 vCPUs (AMD EPYC, Intel Xeon).", "def2-TZVPD single points in PySCF, in four functionals in SMD water, and in ωB97M-V also in C-PCM and a vacuum, 33 runs (2 to 19 atoms): 11 to 486 s each on 4 vCPUs (AMD EPYC, Intel Xeon).", "search by a learned potential (OrbMol-v2) plus a model of solvation, 4 runs (2 to 9 atoms): 11 to 204 s each on 4 vCPUs (AMD EPYC).", "relaxation of the lowest candidates by B3LYP-D4 in C-PCM water, in PySCF, 5 runs (2 to 10 atoms): 12 to 149 s each on 4 vCPUs (AMD EPYC, Intel Xeon).", "vibrations by B3LYP-D4 in C-PCM water, in PySCF, 5 runs (2 to 10 atoms): 7 to 103 s each on 4 vCPUs (AMD EPYC, Intel Xeon)."]}